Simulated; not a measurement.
{"formula": "Cr2S3", "space_group": "P-31c", "property": "shifts of the vibrations at Γ with pressure", "method": {"name": "harmonic modes at Γ, from force constants by displacements in r²SCAN, in cells with 2% less and more volume, with the shape and atoms relaxed, in the same magnetic order", "program": "The DFT code, with our own scripts for the modes and their slopes", "known_error": "We haven't tested a magnet's slopes against measurement, but in 14 insulators without moments, half of 62 measured slopes, all under 10 cm⁻¹ per GPa, were met within 0.4."}, "notes": ["A Grüneisen parameter is −d ln ν/d ln V, and a slope is that times the frequency over the bulk modulus, both at zero pressure and 0 K.", "In our tests, two codes' Grüneisen parameters differed by up to 0.15 for lines above 170 cm⁻¹, and mostly by up to 0.4 for those from 90 to 150, and none under 90 was compared. For a line near 90 cm⁻¹ that pressure softens fast, they were −5.9 and −4.4.", "Polar modes are taken at their transverse frequencies.", "The magnetic order lowers the symmetry, and so splits some lines. Their means are given.", "The remaining notes are on the crystal's structure and ground state.", "r²SCAN can choose the wrong magnetic order, or give one to a crystal that really has none."], "caution": "The crystal's structure or ground state is in some doubt; see the notes after the results.", "structure": {"cell": {"a": 5.953, "c": 11.265}, "sites": [["Cr", "2b", 0, 0, 0], ["Cr", "2c", "1/3", "2/3", 0.25], ["Cr", "4f", "1/3", "2/3", 0.5127], ["S", "12i", 0.0158, 0.343, 0.1193]], "relaxed_in": "r²SCAN", "starting_structure": "a calculated one from the Materials Project"}, "values": {"highest_mode_slope_cm-1_per_GPa": 5.6, "highest_mode_gruneisen_parameter": 1.07, "least_gruneisen_parameter_of_modes_from_50_cm-1": 0.0, "modes": [{"frequency_cm-1": 81, "symmetry": "Eu", "allowed_in": "infrared", "gruneisen_parameter": 1.4, "slope_cm-1_per_GPa": 1.5, "kinetic_energy_and_motion": "Cr 51%, S 49%"}, {"frequency_cm-1": 123, "symmetry": "A1u", "allowed_in": "neither Raman nor infrared", "gruneisen_parameter": 1.6, "slope_cm-1_per_GPa": 2.7, "kinetic_energy_and_motion": "S 52%, Cr 48%"}, {"frequency_cm-1": 163, "symmetry": "Eu", "allowed_in": "infrared", "gruneisen_parameter": 0.1, "slope_cm-1_per_GPa": 0.3, "kinetic_energy_and_motion": "Cr 74%, S 26%"}, {"frequency_cm-1": 166, "symmetry": "Eg", "allowed_in": "Raman", "gruneisen_parameter": 0.9, "slope_cm-1_per_GPa": 1.9, "kinetic_energy_and_motion": "Cr 73%, S 27%"}, {"frequency_cm-1": 169, "symmetry": "A2u", "allowed_in": "infrared", "gruneisen_parameter": 0.4, "slope_cm-1_per_GPa": 1.0, "kinetic_energy_and_motion": "Cr 64%, S 36%"}, {"frequency_cm-1": 179, "symmetry": "A1u", "allowed_in": "neither Raman nor infrared", "gruneisen_parameter": 0.69, "slope_cm-1_per_GPa": 1.7, "kinetic_energy_and_motion": "Cr 76%, S 24%"}, {"frequency_cm-1": 179, "symmetry": "A2g", "allowed_in": "neither Raman nor infrared", "gruneisen_parameter": 0.43, "slope_cm-1_per_GPa": 1.1, "kinetic_energy_and_motion": "Cr 51%, S 49%"}, {"frequency_cm-1": 184, "symmetry": "Eu", "allowed_in": "infrared", "gruneisen_parameter": 0.0, "slope_cm-1_per_GPa": 0.0, "kinetic_energy_and_motion": "Cr 68%, S 32%"}, {"frequency_cm-1": 188, "symmetry": "A1g", "allowed_in": "Raman", "gruneisen_parameter": 0.66, "slope_cm-1_per_GPa": 1.7, "kinetic_energy_and_motion": "Cr 59%, S 41%"}, {"frequency_cm-1": 198, "symmetry": "Eg", "allowed_in": "Raman", "gruneisen_parameter": 0.17, "slope_cm-1_per_GPa": 0.5, "kinetic_energy_and_motion": "S 58%, Cr 42%"}, {"frequency_cm-1": 206, "symmetry": "Eg", "allowed_in": "Raman", "gruneisen_parameter": 0.33, "slope_cm-1_per_GPa": 0.9, "kinetic_energy_and_motion": "S 57%, Cr 43%"}, {"frequency_cm-1": 222, "symmetry": "Eu", "allowed_in": "infrared", "gruneisen_parameter": 0.84, "slope_cm-1_per_GPa": 2.5, "kinetic_energy_and_motion": "Cr 74%, S 26%"}, {"frequency_cm-1": 223, "symmetry": "A2g", "allowed_in": "neither Raman nor infrared", "gruneisen_parameter": 0.86, "slope_cm-1_per_GPa": 2.6, "kinetic_energy_and_motion": "Cr 78%, S 22%"}, {"frequency_cm-1": 227, "symmetry": "A2u", "allowed_in": "infrared", "gruneisen_parameter": 0.8, "slope_cm-1_per_GPa": 2.5, "kinetic_energy_and_motion": "Cr 71%, S 29%"}, {"frequency_cm-1": 256, "symmetry": "Eg", "allowed_in": "Raman", "gruneisen_parameter": 0.52, "slope_cm-1_per_GPa": 1.8, "kinetic_energy_and_motion": "S 83%, Cr 17%"}, {"frequency_cm-1": 256, "symmetry": "Eu", "allowed_in": "infrared", "gruneisen_parameter": 0.45, "slope_cm-1_per_GPa": 1.6, "kinetic_energy_and_motion": "S 67%, Cr 33%"}, {"frequency_cm-1": 264, "symmetry": "Eu", "allowed_in": "infrared", "gruneisen_parameter": 0.55, "slope_cm-1_per_GPa": 2.0, "kinetic_energy_and_motion": "S 65%, Cr 35%"}, {"frequency_cm-1": 272, "symmetry": "Eg", "allowed_in": "Raman", "gruneisen_parameter": 0.51, "slope_cm-1_per_GPa": 1.9, "kinetic_energy_and_motion": "S 68%, Cr 32%"}, {"frequency_cm-1": 285, "symmetry": "A2u", "allowed_in": "infrared", "gruneisen_parameter": 1.61, "slope_cm-1_per_GPa": 6.2, "kinetic_energy_and_motion": "S 70%, Cr 30%; stretches Cr–S"}, {"frequency_cm-1": 285, "symmetry": "A2g", "allowed_in": "neither Raman nor infrared", "gruneisen_parameter": 0.26, "slope_cm-1_per_GPa": 1.0, "kinetic_energy_and_motion": "S 70%, Cr 30%"}, {"frequency_cm-1": 293, "symmetry": "A1g", "allowed_in": "Raman", "gruneisen_parameter": 0.46, "slope_cm-1_per_GPa": 1.8, "kinetic_energy_and_motion": "S 69%, Cr 31%; stretches Cr–S"}, {"frequency_cm-1": 298, "symmetry": "A1u", "allowed_in": "neither Raman nor infrared", "gruneisen_parameter": 1.46, "slope_cm-1_per_GPa": 5.9, "kinetic_energy_and_motion": "S 76%, Cr 24%; stretches Cr–S"}, {"frequency_cm-1": 304, "symmetry": "A2g", "allowed_in": "neither Raman nor infrared", "gruneisen_parameter": 1.12, "slope_cm-1_per_GPa": 4.6, "kinetic_energy_and_motion": "S 89%"}, {"frequency_cm-1": 306, "symmetry": "Eg", "allowed_in": "Raman", "gruneisen_parameter": 1.05, "slope_cm-1_per_GPa": 4.3, "kinetic_energy_and_motion": "S 84%, Cr 16%; stretches Cr–S"}, {"frequency_cm-1": 314, "symmetry": "A1g", "allowed_in": "Raman", "gruneisen_parameter": 1.13, "slope_cm-1_per_GPa": 4.8, "kinetic_energy_and_motion": "S 93%"}, {"frequency_cm-1": 320, "symmetry": "A1u", "allowed_in": "neither Raman nor infrared", "gruneisen_parameter": 0.52, "slope_cm-1_per_GPa": 2.2, "kinetic_energy_and_motion": "S 79%, Cr 21%"}, {"frequency_cm-1": 321, "symmetry": "Eg", "allowed_in": "Raman", "gruneisen_parameter": 1.12, "slope_cm-1_per_GPa": 4.9, "kinetic_energy_and_motion": "S 66%, Cr 34%; stretches Cr–S"}, {"frequency_cm-1": 333, "symmetry": "Eu", "allowed_in": "infrared", "gruneisen_parameter": 1.27, "slope_cm-1_per_GPa": 5.7, "kinetic_energy_and_motion": "S 76%, Cr 24%; stretches Cr–S"}, {"frequency_cm-1": 335, "symmetry": "Eu", "allowed_in": "infrared", "gruneisen_parameter": 1.17, "slope_cm-1_per_GPa": 5.3, "kinetic_energy_and_motion": "S 79%, Cr 21%; stretches Cr–S"}, {"frequency_cm-1": 335, "symmetry": "A2u", "allowed_in": "infrared", "gruneisen_parameter": 0.84, "slope_cm-1_per_GPa": 3.8, "kinetic_energy_and_motion": "S 54%, Cr 46%; stretches Cr–S"}, {"frequency_cm-1": 344, "symmetry": "Eg", "allowed_in": "Raman", "gruneisen_parameter": 1.29, "slope_cm-1_per_GPa": 6.0, "kinetic_energy_and_motion": "S 79%, Cr 21%; stretches Cr–S"}, {"frequency_cm-1": 348, "symmetry": "Eu", "allowed_in": "infrared", "gruneisen_parameter": 1.31, "slope_cm-1_per_GPa": 6.2, "kinetic_energy_and_motion": "S 71%, Cr 29%; stretches Cr–S"}, {"frequency_cm-1": 350, "symmetry": "Eg", "allowed_in": "Raman", "gruneisen_parameter": 1.53, "slope_cm-1_per_GPa": 7.2, "kinetic_energy_and_motion": "S 77%, Cr 23%; stretches Cr–S"}, {"frequency_cm-1": 351, "symmetry": "Eu", "allowed_in": "infrared", "gruneisen_parameter": 1.3, "slope_cm-1_per_GPa": 6.2, "kinetic_energy_and_motion": "S 61%, Cr 39%; stretches Cr–S"}, {"frequency_cm-1": 359, "symmetry": "A2u", "allowed_in": "infrared", "gruneisen_parameter": 1.04, "slope_cm-1_per_GPa": 5.0, "kinetic_energy_and_motion": "S 63%, Cr 37%; stretches Cr–S"}, {"frequency_cm-1": 364, "symmetry": "A1g", "allowed_in": "Raman", "gruneisen_parameter": 1.24, "slope_cm-1_per_GPa": 6.1, "kinetic_energy_and_motion": "S 97%; stretches Cr–S"}, {"frequency_cm-1": 378, "symmetry": "A2g", "allowed_in": "neither Raman nor infrared", "gruneisen_parameter": 1.21, "slope_cm-1_per_GPa": 6.2, "kinetic_energy_and_motion": "S 70%, Cr 30%; stretches Cr–S"}, {"frequency_cm-1": 389, "symmetry": "A1u", "allowed_in": "neither Raman nor infrared", "gruneisen_parameter": 1.07, "slope_cm-1_per_GPa": 5.6, "kinetic_energy_and_motion": "S 68%, Cr 32%; stretches Cr–S"}], "bulk_modulus_GPa": 74, "percent_change_of_axes_for_1_percent_of_volume": {"a": 0.3, "c": 0.4}}, "ground_state": {"method": "r²SCAN", "program": "dft", "energy_above_hull_meV_per_atom": 0, "magnetic_order": "ferrimagnetic", "kind_of_order_is_decided_in_this_method": false}, "notes_on_the_results": {"notes": ["A separate calculation of its harmonic spectrum, by frozen waves, found no imaginary mode at its own wavevectors.", "The remaining notes are on the crystal's structure and ground state.", "The magnetic order is undecided, since the lowest states are too close to rank with confidence.", "In its magnetic order, a distortion shifts atoms by up to 0.04 Å, which is averaged out in the structure that is given.", "Without a U, the gap in r²SCAN of a compound with moments on an open d shell can be several times too narrow."]}, "run_times": {"this_property": ["r²SCAN relaxation in a fixed cell, 5 runs (20 atoms, 150 k-points, spin-polarised): from 17 s (2 steps) to 43 s (4 steps) on 16 vCPUs (AMD EPYC), summing to 2.4 min.", "r²SCAN finite-difference Γ-point phonons with their ground state, 3 runs (20 atoms, 75 k-points, spin-polarised): 4.5 to 7.8 min each on 16 vCPUs, summing to 20 min.", "Together these used 5.9 vCPU-hours."]}}